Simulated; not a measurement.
{"series": "Guests put into the same voids of amorphous Ta₃₆Si₁₄N₅₀, in which only the guest changes", "guest": "Nb", "host": "amorphous Ta₃₆Si₁₄N₅₀", "what": "One extra Nb atom, put in turn into each cell's roomiest void and the roomiest that lies 4.5 Å or more from that, and the lowest way that was found out of the place in which it comes to rest. That can be the site of a host atom, which it has pushed away. These are single hops, often uphill or with neighbours moving too, and not a path across the film.", "method": "Plane-wave PAW DFT in our DFT code, in neutral cells at the host's own lattice, with a Gaussian smearing of 0.1 eV and no vibrational terms. r²SCAN relaxed the atoms to about 0.025 eV/Å, and ran climbing-image elastic bands to 0.06, at the one k-point (¼, ¼, ¼) and without the program's default test that a top has only one unstable direction. Its energies are single points with a search for lower electronic states, on a shifted 2×2×2 mesh, with a smooth cutoff centred on 510 eV, and are extrapolated to no smearing. PBEsol and RPBE have the same structures, scaled to the host's volume in that functional, with no relaxation or search of their own, so a very low barrier can come out negative. They start from r²SCAN's state, or for a foreign guest from V to Ni afresh, with a moment on it.", "search": "The learned potential PET-MAD-S 1.6 let the guest fall, up to six times, to any lower state that it found within 2 Å or behind a barrier under 0.3 eV. It then pulled it in up to 16 directions until it rested in a well 2 Å or more away, and relaxed up to six of those paths. r²SCAN ran up to four of the lowest. From r²SCAN's start, another learned potential then made bands to up to 32 points around the guest, and r²SCAN ran up to three of the lowest. Where r²SCAN met a lower start, both searches proposed again from there, for up to six rounds in all. r²SCAN's lowest band from the last start that moves the guest 1.8 Å or more is given, with any that ends in a well preferred. In 3 of the voids a like guest's result pointed to a much lower path or site, so its path, or its whole structure with this guest in its place, was tried too, with more rounds from any lower start. ", "definitions": "The solution energy is the cell's with the guest, less the host's and that of an atom of the guest's element. Where the host relaxed to a lower state once the guest was taken out, that state is the reference (host_settled_by_eV). The barrier is the path's top over its start, and the top over the element is the sum of those two. Any settling of the glass along the path counts in its top and end. Where the guest's resting place includes the chief moves of a still lower state, which the same cell reached once a guest was taken out in another run, that one is the reference (host_settled_in_another_run_by_eV). An element's reference is its crystal, relaxed in each functional: body-centred cubic Nb. A rate is (kT/h) exp(−barrier/kT), with that prefactor assumed, for a guest that is already at the start. It ignores the hop back, and so is no rate of diffusion. Neighbours lie within 0.45 Å of the sum of the two covalent radii. Charges and volumes are Bader's, and are null where the program warned of unstable basins at or beside the guest, and for Be, whose charges proved erratic. Moments are Hirshfeld's, and in a host that is otherwise no magnet a small one on the cell alone may be an artefact. atoms_near lists those within 3.6 Å of the guest, by their x, y and z from it in Å. band is at the one k-point, and gives each image's distance of the guest from its start in Å, and its energy in eV. Of the other bands, an unfinished one was usually stopped as too high, so its top is no saddle, and one to no well ends under 0.05 eV below its top. band's_warnings are the program's own codes. estimated_change_at_a_relaxed_volume_eV comes from the pressures and the bulk modulus, and isn't included in any value.", "lab_check": "This missed its check. It rests on three loose measurements of Cu's activation energy, with a mark of 25% on average. The last probably includes the energy of solution, and our mean top over the element is 58% under it. We found no value that we could use for amorphous Ta–N, Ta–Si–N, Ti–Si–N, W–N or a carbide. In 32 scored cases in metallic glasses the same barrier was on average 53% off, and too low in all. So these single hops' barriers and rates shouldn't be taken for those of long-range diffusion. No solution energy was checked.", "known_errors": "Sites differ, so in nitrides and carbides a case's mean solution energy has a standard error of about 0.24 eV (34% of its typical size), and its mean barrier one of 0.23 eV (18%). In other hosts those are 0.16 eV (26%) and 0.18 eV (16%). A missed path leaves a barrier too high, and a missed site leaves a solution energy too high and usually its barrier too low. A settling of the glass that no run exposed counts as binding, and leaves a solution energy too low. The later rounds of the search lowered the first round's top by over 0.1 eV in 161 of 791 voids. In 5% of hops the motion across the top is chiefly the host's, so the barrier of the guest's own step may differ. In 15 cases, a search twice as hard from another seed moved 90 solution energies by a mean of 0.24 eV (31% of their mean size): 22 down and 14 up by over 0.1 eV, and at worst by 2.0. It moved 88 barriers by a mean of 0.29 eV (22% of their mean size): 22 down and 24 up by over 0.1 eV, and at worst by 2.5. It moved those 15 cases' mean barriers by a mean of 0.16 eV (12% of their mean size). Going from the one k-point to the mesh moved 1309 barriers of voids and vacancies by a mean of 0.05 eV (5% of their mean size), and a 3×3×3 mesh then moved 16 voids' barriers by a mean of 0.02 eV (1% of their mean size). VASP's r²SCAN, on the same structures, differed from 23 barriers by a mean of 0.005 eV (0.5% of their mean size). The test of a top's order left 13 voids' barriers unchanged, 12 of them in metallic glasses. Three more, in trial cells of nitrides, gave no comparison, as the repeat found a lower start. No larger cell was tried.", "the_host": {"cells": "3 periodic cells with no surface, chosen from four or five for a low energy and no strong Bragg peak, though so small a cell can be partly ordered or demixed. Learned potentials quenched them from the melt (NEP89, under 1 GPa, at about 500 K/ps; PET-MAD-S 1.6 at about 200 K/ps), with springs to keep hot anions from pairing. The learned PET-MAD-S 1.6 annealed each briefly and kept whichever of 320 or more local disturbances, swaps of unlike atoms among them, lowered it, and r²SCAN relaxed it to about zero stress. Such a glass can still settle further, and a deposited film can be more porous, less pure or crystalline.", "atoms_in_a_cell": {"N": 56, "Si": 16, "Ta": 40}, "in_r²SCAN_without_spin": {"density_g_cm3": 10.23, "one_cell's_rough_bulk_modulus_GPa": 190, "states_at_the_Fermi_level_per_eV_and_atom": 0.2}}, "over_the_voids": {"solution_energy_eV": {"count": 6, "mean": {"r²SCAN": -0.61, "PBEsol": -1.03, "RPBE": -0.4}, "r²SCAN's_standard_error": 0.22, "methods'_agreement_beyond_0.05_eV": {"on_each_member's_sign": {"agree": 5, "disagree": 1}, "on_each_pair's_order": {"agree": 12, "disagree": 0, "too_close_to_tell": 3}}}, "barrier_eV": {"count": 6, "mean": {"r²SCAN": 2.04, "PBEsol": 1.88, "RPBE": 1.84}, "r²SCAN's_range": [0.75, 3.01], "r²SCAN's_standard_error": 0.32, "methods'_agreement_beyond_0.05_eV": {"on_each_member's_sign": {"agree": 6, "disagree": 0}, "on_each_pair's_order": {"agree": 12, "disagree": 1, "too_close_to_tell": 2}}}, "top_over_the_element_eV": {"count": 6, "mean": {"r²SCAN": 1.43, "PBEsol": 0.86, "RPBE": 1.44}, "r²SCAN's_range": [0.31, 2.5], "r²SCAN's_standard_error": 0.3, "methods'_agreement_beyond_0.05_eV": {"on_each_member's_sign": {"agree": 6, "disagree": 0}, "on_each_pair's_order": {"agree": 14, "disagree": 1}}}}, "voids": [{"cell": 1, "solution_energy_eV": {"PBEsol": -1.73, "RPBE": -1.18}, "barrier_eV": {"r²SCAN": 2.75, "PBEsol": 2.47, "RPBE": 2.52}, "top_over_the_element_eV": {"PBEsol": 0.74, "RPBE": 1.34}, "end_over_start_eV": {"r²SCAN": 2.28, "PBEsol": 2.0, "RPBE": 1.97}, "log10_of_the_hop's_rate_per_s": {"100 °C": {"r²SCAN": -24.2, "PBEsol": -20.4, "RPBE": -21.1, "spread": 3.8}, "400 °C": {"r²SCAN": -7.4, "PBEsol": -5.3, "RPBE": -5.7, "spread": 2.1}}, "in_r²SCAN": {"start's_distance_from_the_void_Å": 0.6, "at_the_start": {"neighbours": {"N": {"count": 6, "shortest_Å": 2.01, "mean_Å": 2.22}, "Si": {"count": 1, "shortest_Å": 2.78, "mean_Å": 2.78}, "Ta": {"count": 7, "shortest_Å": 3.03, "mean_Å": 3.29}}, "charge_e": 2.13, "volume_Å³": 11.9, "moment_μB": 0.0}, "host_atoms_displaced_over_1_Å_at_the_start": {"N": 3, "Si": 3, "Ta": 1}, "rise_in_the_cell's_pressure_on_insertion_GPa": -0.32, "estimated_change_at_a_relaxed_volume_eV": {"solution_energy": 0.01, "barrier": 0.0}, "at_the_top": {"neighbours": {"N": {"count": 5, "shortest_Å": 1.98, "mean_Å": 2.25}, "Ta": {"count": 6, "shortest_Å": 2.65, "mean_Å": 3.42}}, "charge_e": 2.01, "volume_Å³": 13.6, "moment_μB": 0.0}, "moving_most_across_the_top": "the guest", "at_the_end": {"neighbours": {"N": {"count": 5, "shortest_Å": 1.93, "mean_Å": 2.12}, "Si": {"count": 1, "shortest_Å": 3.11, "mean_Å": 3.11}, "Ta": {"count": 6, "shortest_Å": 2.74, "mean_Å": 3.43}}, "charge_e": 2.22, "volume_Å³": 12.2, "moment_μB": 0.0}, "jump_Å": 3.07, "neighbours_left_behind": 10, "other_atoms_that_moved_over_1_Å": ["Ta 1.8", "Si 1.5", "Si 1.2", "N 1.1"], "band": [[0.0, 0.0], [0.3, 0.46], [1.1, 0.86], [1.4, 1.15], [1.9, 1.22], [2.1, 1.53], [2.5, 2.79], [2.9, 2.46], [3.0, 2.33], [3.1, 2.48], [3.1, 2.3]], "other_bands'_tops_eV": ["2.86", "3.09", "3.19 (unfinished)", "3.73 (unfinished)", "3.00 (unfinished)"], "moved_with_spin": false, "rise_in_the_cell's_pressure_from_start_to_top_GPa": -0.18}}, {"cell": 1, "doubts": ["Some of these results are doubtful; see the notes after them."], "barrier_eV": {"PBEsol": 1.6, "RPBE": 1.74}, "end_over_start_eV": {"r²SCAN": 0.9, "PBEsol": 1.0, "RPBE": 0.83}, "log10_of_the_hop's_rate_per_s": {"100 °C": {"r²SCAN": -12.3, "PBEsol": -8.7, "RPBE": -10.6, "spread": 3.6}, "400 °C": {"r²SCAN": -0.8, "PBEsol": 1.2, "RPBE": 0.1, "spread": 2.0}}, "host_settled_by_eV": {"r²SCAN": 0.69}, "in_r²SCAN": {"start's_distance_from_the_void_Å": 0.8, "at_the_start": {"neighbours": {"N": {"count": 4, "shortest_Å": 2.04, "mean_Å": 2.13}, "Si": {"count": 2, "shortest_Å": 2.59, "mean_Å": 2.7}, "Ta": {"count": 7, "shortest_Å": 2.87, "mean_Å": 3.12}}, "charge_e": 1.53, "volume_Å³": 12.9, "moment_μB": 0.0}, "host_atoms_displaced_over_1_Å_at_the_start": {"N": 1}, "rise_in_the_cell's_pressure_on_insertion_GPa": 1.88, "estimated_change_at_a_relaxed_volume_eV": {"solution_energy": -0.02, "barrier": 0.01}, "at_the_top": {"neighbours": {"N": {"count": 5, "shortest_Å": 2.02, "mean_Å": 2.16}, "Si": {"count": 1, "shortest_Å": 2.64, "mean_Å": 2.64}, "Ta": {"count": 5, "shortest_Å": 2.78, "mean_Å": 2.97}}, "charge_e": 1.75, "volume_Å³": 12.6, "moment_μB": 0.3, "cell's_moment_μB": 0.4, "moment's_size_in_each_method_μB": {"r²SCAN": 0.3, "PBEsol": 0.0, "RPBE": 0.0}, "atoms_near": "N -0.01 0.73 -1.88; N -0.54 -1.80 -0.81; N 0.55 -0.92 1.90; N 1.24 1.74 0.81; N 2.09 -0.57 -0.78; Si 1.45 0.59 2.13; Ta -1.69 -0.67 -2.11; Ta 2.02 1.47 -1.29; Ta -0.63 -2.58 1.23; N -2.35 1.82 0.46; Ta 1.71 -2.59 -0.66; Ta -1.18 -0.04 2.95; Si -0.42 2.45 -2.02; N -2.35 -1.40 1.89; N -3.27 0.04 -1.23"}, "moving_most_across_the_top": "the guest", "at_the_end": {"neighbours": {"N": {"count": 5, "shortest_Å": 1.98, "mean_Å": 2.12}, "Si": {"count": 1, "shortest_Å": 2.69, "mean_Å": 2.69}, "Ta": {"count": 7, "shortest_Å": 2.75, "mean_Å": 3.16}}, "charge_e": 1.76, "volume_Å³": 11.9, "moment_μB": 0.0}, "jump_Å": 2.24, "neighbours_left_behind": 5, "other_atoms_that_moved_over_1_Å": [], "band": [[0.0, 0.0], [0.1, 0.22], [0.5, 0.94], [1.0, 1.49], [1.5, 1.77], [2.0, 1.17], [2.2, 0.84]], "other_bands'_tops_eV": ["1.77", "2.11 (unfinished)", "2.67 (unfinished)", "3.51 (unfinished)"], "moved_with_spin": false, "rise_in_the_cell's_pressure_from_start_to_top_GPa": -0.28}, "notes_on_the_results": {"doubts": ["The host settled by 0.7 eV around this guest, so its cell is no longer quite the one that other guests met."]}}, {"cell": 2, "doubts": ["Some of these results are doubtful; see the notes after them."], "solution_energy_eV": {"r²SCAN": -0.45, "PBEsol": -1.01, "RPBE": -0.23}, "barrier_eV": {"r²SCAN": 0.75, "PBEsol": 1.11, "RPBE": 0.71}, "top_over_the_element_eV": {"r²SCAN": 0.31, "PBEsol": 0.1, "RPBE": 0.48}, "end_over_start_eV": {"r²SCAN": 0.67, "PBEsol": 1.06, "RPBE": 0.61}, "log10_of_the_hop's_rate_per_s": {"100 °C": {"r²SCAN": 2.7, "PBEsol": -2.1, "RPBE": 3.3, "spread": 5.4}, "400 °C": {"r²SCAN": 7.5, "PBEsol": 4.9, "RPBE": 7.8, "spread": 2.9}}, "host_settled_by_eV": {"r²SCAN": 0.37}, "in_r²SCAN": {"start's_distance_from_the_void_Å": 1.1, "at_the_start": {"neighbours": {"N": {"count": 5, "shortest_Å": 2.12, "mean_Å": 2.22}, "Si": {"count": 1, "shortest_Å": 2.83, "mean_Å": 2.83}, "Ta": {"count": 9, "shortest_Å": 2.72, "mean_Å": 3.21}}, "charge_e": 1.51, "volume_Å³": 13.8, "moment_μB": 0.0}, "host_atoms_displaced_over_1_Å_at_the_start": {"N": 1, "Si": 1}, "rise_in_the_cell's_pressure_on_insertion_GPa": 0.64, "estimated_change_at_a_relaxed_volume_eV": {"solution_energy": 0.0, "barrier": -0.03}, "at_the_top": {"neighbours": {"N": {"count": 3, "shortest_Å": 2.05, "mean_Å": 2.22}, "Si": {"count": 2, "shortest_Å": 2.42, "mean_Å": 2.48}, "Ta": {"count": 8, "shortest_Å": 2.74, "mean_Å": 3.26}}, "charge_e": null, "moment_μB": 0.0}, "moving_most_across_the_top": "the guest", "at_the_end": {"neighbours": {"N": {"count": 4, "shortest_Å": 2.01, "mean_Å": 2.37}, "Si": {"count": 2, "shortest_Å": 2.43, "mean_Å": 2.44}, "Ta": {"count": 6, "shortest_Å": 2.8, "mean_Å": 3.01}}, "charge_e": null, "moment_μB": 0.0}, "jump_Å": 2.02, "neighbours_left_behind": 8, "other_atoms_that_moved_over_1_Å": [], "band": [[0.0, 0.0], [0.2, 0.08], [0.4, 0.21], [0.9, 0.7], [1.3, 0.72], [1.6, 0.74], [2.0, 0.57]], "other_bands'_tops_eV": ["0.74", "0.74", "4.07 (unfinished)", "4.21 (unfinished)"], "moved_with_spin": false, "rise_in_the_cell's_pressure_from_start_to_top_GPa": 0.84}, "notes_on_the_results": {"doubts": ["The host settled by 0.4 eV around this guest, so its cell is no longer quite the one that other guests met."]}}, {"cell": 2, "doubts": ["Some of these results are doubtful; see the notes after them."], "solution_energy_eV": {"r²SCAN": -0.51, "PBEsol": -0.99, "RPBE": -0.23}, "barrier_eV": {"r²SCAN": 3.01, "PBEsol": 2.85, "RPBE": 2.54}, "top_over_the_element_eV": {"r²SCAN": 2.5, "RPBE": 2.3}, "end_over_start_eV": {"r²SCAN": 2.56, "PBEsol": 2.46, "RPBE": 2.09}, "log10_of_the_hop's_rate_per_s": {"100 °C": {"r²SCAN": -27.8, "PBEsol": -25.6, "RPBE": -21.4, "spread": 6.4}, "400 °C": {"r²SCAN": -9.4, "PBEsol": -8.2, "RPBE": -5.8, "spread": 3.6}}, "host_settled_by_eV": {"r²SCAN": 1.14}, "in_r²SCAN": {"start's_distance_from_the_void_Å": 0.3, "at_the_start": {"neighbours": {"N": {"count": 6, "shortest_Å": 2.16, "mean_Å": 2.3}, "Si": {"count": 1, "shortest_Å": 2.98, "mean_Å": 2.98}, "Ta": {"count": 7, "shortest_Å": 2.66, "mean_Å": 3.09}}, "charge_e": 1.51, "volume_Å³": 12.9, "moment_μB": 0.0}, "host_atoms_displaced_over_1_Å_at_the_start": {"N": 2}, "rise_in_the_cell's_pressure_on_insertion_GPa": 0.72, "estimated_change_at_a_relaxed_volume_eV": {"solution_energy": 0.0, "barrier": -0.06}, "at_the_top": {"neighbours": {"N": {"count": 4, "shortest_Å": 2.01, "mean_Å": 2.2}, "Si": {"count": 2, "shortest_Å": 2.46, "mean_Å": 2.8}, "Ta": {"count": 4, "shortest_Å": 2.69, "mean_Å": 2.83}}, "charge_e": 1.43, "volume_Å³": 13.3, "moment_μB": 0.3, "cell's_moment_μB": 0.8, "moment's_size_in_each_method_μB": {"r²SCAN": 0.3, "PBEsol": 0.0, "RPBE": 0.0}, "atoms_near": "N -0.39 -1.22 -1.55; N -0.09 -1.70 1.46; N 0.86 1.47 -1.50; N 0.20 1.79 1.40; Si 2.40 -0.32 0.41; Ta 0.86 0.19 2.54; Ta -0.55 2.61 -0.48; Ta 0.76 -2.67 -0.22; N -2.50 1.83 0.00; Si -2.08 -1.48 -1.81; Ta -0.36 0.35 -3.11; N -2.54 -1.96 -0.13; N -1.06 0.23 3.14; N 3.13 1.30 0.61; N -1.60 1.81 -2.45"}, "moving_most_across_the_top": "the guest", "at_the_end": {"neighbours": {"N": {"count": 4, "shortest_Å": 1.96, "mean_Å": 2.2}, "Si": {"count": 1, "shortest_Å": 2.34, "mean_Å": 2.34}, "Ta": {"count": 7, "shortest_Å": 2.76, "mean_Å": 3.07}}, "charge_e": 1.44, "volume_Å³": 12.7, "moment_μB": 0.0, "cell's_moment_μB": 0.2}, "jump_Å": 2.44, "neighbours_left_behind": 9, "other_atoms_that_moved_over_1_Å": ["Si 1.7"], "band": [[0.0, 0.0], [0.0, 0.97], [0.2, 1.06], [0.8, 2.2], [1.4, 3.03], [2.1, 2.72], [2.4, 2.54]], "other_bands'_tops_eV": ["3.03", "3.36", "3.61 (unfinished)", "4.42 (unfinished)", "4.59 (unfinished)"], "moved_with_spin": false, "rise_in_the_cell's_pressure_from_start_to_top_GPa": 1.26}, "notes_on_the_results": {"doubts": ["The host settled by 1.1 eV around this guest, so its cell is no longer quite the one that other guests met."]}}, {"cell": 3, "doubts": ["Some of these results are doubtful; see the notes after them."], "barrier_eV": {"PBEsol": 1.46, "RPBE": 1.67}, "end_over_start_eV": {"PBEsol": 1.44, "RPBE": 1.6}, "log10_of_the_hop's_rate_per_s": {"100 °C": {"r²SCAN": -13.3, "PBEsol": -6.9, "RPBE": -9.6, "spread": 6.4}, "400 °C": {"r²SCAN": -1.4, "PBEsol": 2.2, "RPBE": 0.7, "spread": 3.6}}, "in_r²SCAN": {"start's_distance_from_the_void_Å": 0.9, "at_the_start": {"neighbours": {"N": {"count": 2, "shortest_Å": 2.03, "mean_Å": 2.06}, "Si": {"count": 2, "shortest_Å": 2.5, "mean_Å": 2.62}, "Ta": {"count": 6, "shortest_Å": 2.9, "mean_Å": 3.22}}, "charge_e": 1.22, "volume_Å³": 15.1, "moment_μB": 0.0, "cell's_moment_μB": 0.4}, "host_atoms_displaced_over_1_Å_at_the_start": {"Ta": 1}, "rise_in_the_cell's_pressure_on_insertion_GPa": -0.3, "estimated_change_at_a_relaxed_volume_eV": {"solution_energy": 0.0, "barrier": 0.0}, "at_the_top": {"neighbours": {"N": {"count": 6, "shortest_Å": 1.96, "mean_Å": 2.17}, "Ta": {"count": 7, "shortest_Å": 2.72, "mean_Å": 3.1}}, "charge_e": 2.11, "volume_Å³": 10.8, "moment_μB": 0.0}, "moving_most_across_the_top": "N, 2.7 Å from the guest", "at_the_end": {"neighbours": {"N": {"count": 6, "shortest_Å": 1.95, "mean_Å": 2.11}, "Ta": {"count": 7, "shortest_Å": 2.73, "mean_Å": 3.09}}, "charge_e": 2.13, "volume_Å³": 10.3, "moment_μB": 0.0}, "jump_Å": 2.36, "neighbours_left_behind": 5, "other_atoms_that_moved_over_1_Å": [], "band": [[0.0, 0.0], [0.3, 0.96], [1.1, 1.15], [1.8, 0.04], [1.6, 0.67], [1.7, 1.15], [2.0, 1.9], [2.2, 1.97], [2.4, 1.9]], "other_bands'_tops_eV": ["2.01", "2.07", "2.11", "2.39", "2.26 (unfinished)"], "moved_with_spin": false, "rise_in_the_cell's_pressure_from_start_to_top_GPa": 0.6}, "notes_on_the_results": {"doubts": ["The end lies under 0.05 eV below the top, on the band or in the single points, so the guest may fall straight back."]}}, {"cell": 3, "solution_energy_eV": {"r²SCAN": -0.58, "PBEsol": -1.25, "RPBE": -0.68}, "barrier_eV": {"PBEsol": 1.81, "RPBE": 1.88}, "top_over_the_element_eV": {"PBEsol": 0.57, "RPBE": 1.21}, "end_over_start_eV": {"PBEsol": 1.66, "RPBE": 1.61}, "log10_of_the_hop's_rate_per_s": {"100 °C": {"r²SCAN": -13.2, "PBEsol": -11.6, "RPBE": -12.5, "spread": 1.6}, "400 °C": {"r²SCAN": -1.3, "PBEsol": -0.4, "RPBE": -1.0, "spread": 0.9}}, "host_settled_in_another_run_by_eV": {"r²SCAN": 0.12}, "in_r²SCAN": {"start's_distance_from_the_void_Å": 1.6, "at_the_start": {"neighbours": {"N": {"count": 5, "shortest_Å": 2.07, "mean_Å": 2.18}, "Si": {"count": 2, "shortest_Å": 2.61, "mean_Å": 2.74}, "Ta": {"count": 6, "shortest_Å": 2.84, "mean_Å": 3.18}}, "charge_e": 1.85, "volume_Å³": 12.2, "moment_μB": 0.0, "atoms_near": "N -0.68 -1.30 -1.46; N -0.57 1.88 0.65; N 2.01 0.68 0.33; N 0.27 -1.54 1.54; N -2.09 -0.31 1.11; Si 0.07 2.40 -1.02; Ta -0.76 0.70 -2.64; Si -1.13 -1.02 2.43; Ta -2.50 1.62 -0.28; Ta 0.49 -2.97 0.06; Ta 1.18 2.60 1.38; N -2.71 0.31 -1.91; Ta 2.55 1.75 -1.37; Si 2.96 0.56 1.76"}, "host_atoms_displaced_over_1_Å_at_the_start": {"N": 5, "Ta": 1}, "rise_in_the_cell's_pressure_on_insertion_GPa": 0.67, "estimated_change_at_a_relaxed_volume_eV": {"solution_energy": -0.04, "barrier": 0.04}, "at_the_top": {"neighbours": {"N": {"count": 5, "shortest_Å": 2.03, "mean_Å": 2.23}, "Si": {"count": 2, "shortest_Å": 2.67, "mean_Å": 2.88}, "Ta": {"count": 6, "shortest_Å": 2.6, "mean_Å": 3.17}}, "charge_e": 1.58, "volume_Å³": 13.4, "moment_μB": 0.0}, "moving_most_across_the_top": "Ta, 2.6 Å from the guest", "at_the_end": {"neighbours": {"N": {"count": 4, "shortest_Å": 2.05, "mean_Å": 2.2}, "Si": {"count": 2, "shortest_Å": 2.61, "mean_Å": 2.66}, "Ta": {"count": 4, "shortest_Å": 2.66, "mean_Å": 2.89}}, "charge_e": 1.3, "volume_Å³": 14.3, "moment_μB": 0.0}, "jump_Å": 2.25, "neighbours_left_behind": 9, "other_atoms_that_moved_over_1_Å": ["N 1.0"], "band": [[0.0, 0.0], [0.6, 1.19], [1.2, 1.76], [1.5, 1.69], [1.6, 1.47], [1.6, 1.42], [1.5, 1.69], [1.6, 1.79], [1.8, 1.99], [2.1, 1.91], [2.2, 1.8]], "other_bands'_tops_eV": ["2.19 (unfinished)", "3.29 (unfinished)", "3.55 (unfinished)", "4.03 (unfinished)"], "moved_with_spin": false, "rise_in_the_cell's_pressure_from_start_to_top_GPa": -0.64}}], "run_times": ["a search for paths on the learned potential PET-MAD-S 1.6 (113 atoms): 6,594 s on 16 vCPUs (AMD EPYC).", "r²SCAN relaxations and elastic bands in our DFT code, for a guest in a void, 24 runs (113 atoms): 42 to 210 s each on one H100.", "searches for saddles and their ends with a learned potential, and not DFT, 10 runs (113 atoms): 64 to 171 s each on one shared H100.", "a search for paths on the learned potential PET-MAD-S 1.6, 5 runs (113 atoms): 1,535 to 2,860 s each on 4 vCPUs (AMD EPYC, Intel Xeon).", "searches for lower electronic states, and single points in r²SCAN, PBEsol and RPBE, in our DFT code, 10 runs (112 to 113 atoms): 38 to 148 s each on one H100.", "r²SCAN relaxation of an element's crystal in our DFT code (1 atoms): 9 s on 8 vCPUs (AMD EPYC).", "PBEsol relaxation of an element's crystal in our DFT code (1 atoms): 7 s on 8 vCPUs (AMD EPYC).", "RPBE relaxation of an element's crystal in our DFT code (1 atoms): 6 s on 8 vCPUs (AMD EPYC).", "searches for lower electronic states, and single points in r²SCAN, PBEsol and RPBE, in our DFT code, 2 runs (112 atoms): 42 to 57 s each on one H200."]}